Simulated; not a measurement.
{"formula": "Cs2HfS3", "space_group": "Cmcm", "property": "relaxed structure and formation energy", "method": {"name": "r²SCAN+rVV10", "program": "dft", "known_error": "On compounds with a large volume per atom in our tests, it missed measured formation enthalpies by 0.06 eV per atom and volumes by 1.7% on average. Its competing phases and elements may have used any of our builds. Put on one zero, their energies agreed within 0.13 meV per atom in nine of ten, but about one magnetic run in fifty ended in another state."}, "notes": ["A learned potential took the relaxation's first steps, and DFT finished it. No distortion of lower symmetry was looked for, except any that an order of spins or orbitals brings, so the crystal may be unstable against one.", "The values with spin–orbit coupling rest on a further run, with no atom moved. All the others leave it out.", "The hull is built from a list of measured and predicted phases of these elements, in the same method. Most of those were relaxed by a learned potential and then loosely by DFT, which in a few left the potential's cell as it was.", "In our tests the cohesive energies of 22 transition metals missed by 0.4 eV per atom on average, and a compound carries its elements' errors in proportion.", "A label such as S1 counts that element's sites, in the structure's order.", "The formation energy is relative to bcc Cs, hcp Hf and orthorhombic S₈.", "Our list of phases has no other structure of this formula, so none was compared.", "The gap in r²SCAN+rVV10 is typically 20 to 30% too narrow, by our tests."], "values": {"formation_energy_eV_per_atom": -1.784, "energy_above_hull_meV_per_atom": 0, "cohesive_energy_eV_per_atom": 4.7, "band_gap_eV": 2.33, "gap_is_direct": true, "least_direct_gap_eV": 2.33, "density_g_per_cm3": 4.57, "volume_Å3_per_atom": 32.75, "magnetic_order": "none", "formation_energy_with_spin_orbit_eV_per_atom": -1.783, "band_gap_with_spin_orbit_eV": 2.32, "least_direct_gap_with_spin_orbit_eV": 2.32, "dimensions_of_bonding": 3, "is_polar": false, "nearest_neighbours_Å": {"Hf–S": 2.34, "Cs–S": 3.49}, "neighbours": {"Cs": "7 S at 3.49 to 3.92 Å and 1 Cs at 3.93 Å [1 more S at 4.65 Å]", "Hf": "5 S (1 at 2.34 and 4 at 2.51 Å) [HfS₅ square pyramid]", "S1": "1 Hf at 2.34 Å and 6 Cs (2 at 3.55 and 4 at 3.92 Å)", "S2": "2 Hf at 2.51 Å (95° apart) and 4 Cs (2 at 3.49 and 2 at 3.56 Å)"}, "shortest_distances_of_other_pairs_Å": {"Hf–Hf": 3.7}, "lowest_mixture_of_other_formulas": [{"formula": "Cs4HfS4", "space_group": "P2_1/c", "share_of_atoms": 0.562, "formation_energy_eV_per_atom": -1.658, "structure_is_by_analogy": true}, {"formula": "CsHf2S4", "space_group": "Pmmn", "share_of_atoms": 0.292, "formation_energy_eV_per_atom": -1.847, "structure_is_by_analogy": true}, {"formula": "Cs2HfS4", "space_group": "Pbca", "share_of_atoms": 0.146, "formation_energy_eV_per_atom": -1.556, "structure_is_by_analogy": true}], "energy_above_that_mixture_meV_per_atom": -85}, "structure": {"cell": {"a": 12.655, "b": 9.142, "c": 6.794}, "sites": [["Cs", "8g", 0.1553, 0.1596, 0.25], ["Hf", "4c", 0, 0.5805, 0.25], ["S", "4c", 0, 0.8368, 0.25], ["S", "8e", 0.3664, 0, 0]], "relaxed_in": "r²SCAN+rVV10", "before_relaxation": {"source": "a calculated one, made by putting other elements into a structure from the Materials Project or the Crystallography Open Database and relaxing it with the learned potential PET-OMat", "space_group": "Cmcm", "cell": {"a": 13.017, "b": 9.249, "c": 6.867}, "sites": [["Cs", "8g", 0.1568, 0.1574, 0.25], ["Hf", "4c", 0, 0.5802, 0.25], ["S", "4c", 0, 0.8345, 0.25], ["S", "8e", 0.3698, 0, 0]]}}, "notes_on_the_results": {"notes": ["Through its 5 S, Hf shares edges with 2 Hf. That count leaves out Cs.", "The relaxed crystal is itself among the listed phases, one built by analogy with a form of Cs₂TiS₃.", "No moments survive from a start with parallel spins.", "The band gap is direct, at the zone-boundary point k = (1, 0, 0). Here k is in the reciprocal axes of the conventional cell."]}, "run_times": {"relaxation_and_ground_state": ["The learned potential PET-MAD, first guess at the structure, which DFT may not use (12 atoms): 24 s on 4 vCPUs (AMD EPYC).", "r²SCAN+rVV10 single point, 3 runs (12 atoms): from 8 s (3×3×3 k-mesh) to 18 s (90 k-points) on 4 vCPUs (Intel Xeon 6975P-C), summing to 41 s.", "r²SCAN+rVV10 relaxation (12 atoms, 24 k-points, 6 steps): 21 s on 4 vCPUs (AMD EPYC).", "r²SCAN+rVV10 single point with band energies, 2 runs (12 atoms, 24 k-points): 9 s (bands at 4 k-points) and 21 s (bands at 58 k-points) on 4 vCPUs (Intel Xeon).", "r²SCAN+rVV10+SOC single point with band energies (12 atoms, 3×3×3 k-mesh, bands at 10 k-points): 18 s on 16 vCPUs (AMD EPYC).", "Together these used 13 vCPU-minutes."]}}